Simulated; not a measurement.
{"formula": "Y4Zr3O12", "space_group": "P-1", "property": "spin–orbit splittings at the band edges", "method": {"name": "r²SCAN with spin–orbit coupling", "program": "dft", "known_error": "In our tests on 11 semiconductors with no atom heavier than tellurium, r²SCAN's split-off energies were typically 5% under the measured ones (in Carrier and Wei, arXiv:cond-mat/0403409), while its gaps are usually too narrow, and its spin splittings have had only one test against measurement (Sakano et al., arXiv:1205.3005)."}, "notes": ["The bands, and so the gap, were made self-consistent with spin–orbit coupling, with no atom moved.", "The crystal has an inversion, which with time reversal keeps every level twofold, so no band's spins are split.", "Coordinates of k are in the reciprocal axes of the conventional cell.", "The remaining notes are on the crystal's structure and ground state.", "The gap in r²SCAN is typically 20 to 30% too narrow, by our tests."], "caution": "The crystal's structure or ground state is in some doubt; see the notes after the results.", "values": {"r²SCAN_gap_without_the_coupling_eV": 4.76, "r²SCAN_gap_with_the_coupling_eV": 4.76, "valence_top_at": "zone-boundary point k = (0.5, 0, −0.5)", "conduction_bottom_at": "near k = (0.17, 0.04, 0.21)", "valence_spin_splitting_meV": 0, "valence_spin_splitting_coefficient_α_eV_Å": 0, "conduction_spin_splitting_meV": 0, "conduction_spin_splitting_coefficient_α_eV_Å": 0}, "structure": {"cell": {"a": 6.362, "b": 6.443, "c": 12.768, "alpha": 99.29, "beta": 99.25, "gamma": 99.33}, "sites": [["Y", "2i", 0.1129, 0.134, 0.4015], ["Y", "2i", 0.1914, 0.3898, 0.6819], ["Y", "2i", 0.2034, 0.3897, 0.1813], ["Y", "2i", 0.3584, 0.6948, 0.9479], ["Zr", "2i", 0.1079, 0.1434, 0.9056], ["Zr", "2i", 0.3528, 0.6733, 0.4471], ["Zr", "2i", 0.4913, 0.9933, 0.7469], ["O", "2i", 0.0648, 0.8321, 0.9621], ["O", "2i", 0.0717, 0.4146, 0.8423], ["O", "2i", 0.0899, 0.8187, 0.4614], ["O", "2i", 0.0931, 0.4333, 0.3423], ["O", "2i", 0.1804, 0.0562, 0.7158], ["O", "2i", 0.1839, 0.0353, 0.2048], ["O", "2i", 0.3144, 0.4046, 0.029], ["O", "2i", 0.3275, 0.4231, 0.5336], ["O", "2i", 0.4224, 0.0758, 0.9056], ["O", "2i", 0.426, 0.6966, 0.2934], ["O", "2i", 0.4278, 0.6833, 0.7787], ["O", "2i", 0.4717, 0.1112, 0.4107]], "relaxed_in": "r²SCAN", "starting_structure": "a calculated one from the Materials Project"}, "ground_state": {"method": "r²SCAN", "program": "dft", "energy_above_hull_meV_per_atom": 7, "magnetic_order": "none"}, "notes_on_the_results": {"notes": ["Without the coupling, neither edge is a threefold level that lies clear of the other bands, so no split-off energy is given.", "The remaining notes are on the crystal's structure and ground state.", "The crystal lies 7 meV per atom above another structure of this formula, one from the Materials Project in space group P-1 too but with its atoms arranged differently."]}, "run_times": {"this_property": ["r²SCAN+SOC single point with band energies (38 atoms, 24 k-points, with a search for the band edges over many further k-points): 56 s on 16 vCPUs (AMD EPYC)."]}}